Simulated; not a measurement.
{"formula": "PdTe2", "space_group": "Cmce", "property": "relaxed structure and formation energy", "method": {"name": "r²SCAN+rVV10", "program": "dft", "known_error": "On layered crystals in our tests, it missed measured formation enthalpies by 0.08 eV per atom and volumes by 1.9% on average. Its competing phases and elements may have used any of our builds. Put on one zero, their energies agreed within 0.13 meV per atom in nine of ten, but about one magnetic run in fifty ended in another state."}, "notes": ["A learned potential took the relaxation's first steps, and DFT finished it. No distortion of lower symmetry was looked for, except any that an order of spins or orbitals brings, so the crystal may be unstable against one.", "The values with spin–orbit coupling rest on a further run, with no atom moved. All the others leave it out.", "The hull is built from a list of measured and predicted phases of these elements, in the same method. Most of those were relaxed by a learned potential and then loosely by DFT, which in a few left the potential's cell as it was.", "In our tests the cohesive energies of 22 transition metals missed by 0.4 eV per atom on average, and a compound carries its elements' errors in proportion.", "The states at the Fermi level are averaged over about 0.1 eV.", "The formation energy is relative to fcc Pd (ferromagnetic in r²SCAN+rVV10, unlike the real metal; the moments lower that metal by about 10 meV per Pd atom) and trigonal Te."], "caution": "Some of these results are doubtful; see the notes after them.", "structure": {"cell": {"a": 4.021, "b": 6.96, "c": 11.028}, "sites": [["Pd", "4a", 0, 0, 0], ["Te", "8f", 0, 0.1714, 0.3744]], "relaxed_in": "r²SCAN+rVV10", "before_relaxation": {"source": "a calculated one from the Alexandria database", "space_group": "Cmce", "cell": {"a": 4.055, "b": 7.119, "c": 11.072}, "sites": [["Pd", "4a", 0, 0, 0], ["Te", "8f", 0, 0.1732, 0.376]]}}, "values": {"formation_energy_eV_per_atom": -0.312, "energy_above_hull_meV_per_atom": 37, "cohesive_energy_eV_per_atom": 3.46, "band_gap_eV": 0.0, "states_at_fermi_level_per_eV_per_atom": 0.45, "unenhanced_sommerfeld_coefficient_mJ_per_K2_per_mol_of_atoms": 1.07, "density_g_per_cm3": 7.78, "volume_Å3_per_atom": 25.72, "magnetic_order": "none", "formation_energy_with_spin_orbit_eV_per_atom": -0.308, "band_gap_with_spin_orbit_eV": 0.0, "states_at_fermi_level_with_spin_orbit_per_eV_per_atom": 0.46, "dimensions_of_bonding": 2, "is_polar": false, "nearest_neighbours_Å": {"Pd–Te": 2.67}, "neighbours": {"Pd": "6 Te (2 at 2.67 and 4 at 2.72 Å) [PdTe₆ octahedron, angles 84 to 96°]", "Te": "3 Pd (1 at 2.67 and 2 at 2.72 Å)"}, "lowest_mixture_of_other_formulas": [{"formula": "Pd3Te8", "space_group": "R-3", "share_of_atoms": 0.524, "formation_energy_eV_per_atom": -0.253, "structure_is_from": "Alexandria"}, {"formula": "Pd2Te3", "space_group": "P-3m1", "share_of_atoms": 0.476, "formation_energy_eV_per_atom": -0.347, "structure_is_from": "OQMD"}], "energy_above_that_mixture_meV_per_atom": -14}, "measured": ["Measured on Te2Pd (P-3m1): Sommerfeld coefficient 2 mJ/(K² mol of atoms) (from 0.4 to 3 K, from the normal state's heat capacity, on a single crystal).", "Measured on PdTe2 (C6, P-3m1): band gap 0 eV (a metal, no gap).", "Measured on Te2Pd (P-3m1): band gap 0 eV (a metal, no gap).", "Measured on PdTe2 (Cd(OH)2 (C6) type, P-3m1): density 8.3 g/cm³ (single crystal, X-ray density).", "Measured on PdTe2 (CdI2 type, P-3m1): density 8.29 g/cm³ (polycrystal).", "Measured on PdTe2 (P-3m1): formation enthalpy -75.75 kJ/mol (298.15 K, solution calorimetry).", "Measured on Te2Pd (P-3m1): volume 23.90 Å³/atom (113 K, diffraction)."], "notes_on_the_results": {"notes": ["In a separate calculation of its elastic constants at 0 K, a strain lowered the structure's energy, so it came out mechanically unstable. These values are for it undistorted.", "Through its 6 Te, Pd shares edges with 6 Pd.", "The strongest bonds, judged by their lengths, form layers, and the shortest contact between those is Te–Te at 3.40 Å.", "The crystal lies 37 meV per atom above another structure of this formula, a measured one (COD 2004955) in space group P-3m1. That structure has a formation energy of −0.349 eV per atom and 24.4 Å³ per atom, and is listed with 3 atoms in its primitive cell. On its own mesh of k-points, that structure's gap is zero in r²SCAN+rVV10.", "No lower state came from starting with parallel or opposed spins."]}, "run_times": {"relaxation_and_ground_state": ["The learned potential PET-MAD, first guess at the structure, which DFT may not use (6 atoms): 22 s on 4 vCPUs (Intel Xeon).", "r²SCAN+rVV10 single point, 6 runs (6 atoms): from 8 s (252 k-points, light settings) to 17 s (252 k-points, spin-polarised, light settings) on 4 vCPUs (AMD EPYC), summing to 74 s.", "r²SCAN+rVV10 single point, 5 runs (spin-polarised, light settings): from 5 s (12 atoms, 126 k-points) to 17 s (12 atoms, 120 k-points) on 16 vCPUs (AMD EPYC), summing to 54 s.", "r²SCAN+rVV10 relaxation, 2 runs (6 atoms): 12 s (300 k-points, 7 steps) and 12 s (576 k-points, 6 steps) on 16 vCPUs (AMD EPYC).", "r²SCAN+rVV10 single point with band energies (6 atoms, 300 k-points, bands at 260 k-points): 11 s on 16 vCPUs (AMD EPYC).", "r²SCAN+rVV10 single point with density of states (6 atoms, 147 k-points, 1,176-point k-mesh for the density of states): 8 s on 16 vCPUs (AMD EPYC).", "r²SCAN+rVV10+SOC single point with density of states (6 atoms, 147 k-points, 1,176-point k-mesh for the density of states): 21 s on 16 vCPUs (AMD EPYC).", "Together these used 38 vCPU-minutes."]}}